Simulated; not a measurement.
{"step": "Ru(cyclo[CH2CHCHCHCHCH])* → Ru* + cyclo[CH2CHCHCHCHCH]*", "face": "Ru(0001)", "about": "Part of a network of reactions for the thermal atomic layer deposition of Ru on itself. The slab was cut from the crystal at rev-vdW-DF2's lattice (a = 2.711, c = 4.276 Å), and is 6.4 Å thick, with its lowest 50% of atoms held. In rev-vdW-DF2's tests of this slab with Cl, CO and an adatom, a finer k-mesh than the energies' moved an energy of adsorption by up to 0.01 eV (0.5%), a wider cell (where the site was the same) by 0.01 eV (0.6%), and more held layers by 0.07 eV (3.3%), where the percentages are of those energies' mean size.", "method": "Plane-wave PAW DFT in our DFT code. rev-vdW-DF2 made the structures and vibrations, from starts that learned potentials proposed, and r²SCAN+rVV10, optB88-vdW and RPBE are single points on those structures. optB88-vdW is close kin to rev-vdW-DF2, so their agreement shows little, and RPBE has no dispersion, so it binds large fragments too weakly. A star marks what is adsorbed. Each fragment is alone in its cell on a clean face, where a film that grows is crowded and rough. Energies are electronic, with no zero-point energy unless they say so. The slab is Ru64, with its lowest 32 atoms held, in a cell of 1.02 nm² by 25 Å, with a dipole correction. Its k-mesh is 2×2 shifted for structures and 3×3 shifted for energies, which are extrapolated from a Gaussian smearing of 0.2 eV. Each energy had a search for lower electronic states. rev-vdW-DF2's also tested for a magnet, and the other methods have spin only where it found one. Wavenumbers are with the slab held still, so by the reduced mass the stretch of a bond to one of its atoms is too low, by up to about half where that atom is much the lighter. Reactants and products are each at their lowest found, and apart, from runs that aren't among those timed here. Atoms count as bonded within 1.22 times the sum of their covalent radii plus 0.1 Å, and hollows of different stacking aren't told apart.", "search": "The learned potential PET-MAD began 32 scans, and refined the lowest. Another learned potential climbed from 32 copies of the lowest tops. DFT tried 1 of the lowest paths, and a lower one may exist. Moves between sites and conformers are taken to be faster than the step. One calculator jumped between all these structures, which is the likely cause of any warning on its trajectory's energy.", "known_errors": ["Against 15 barriers of small molecules on Ru, Rh, Ir and NiAl, derived from measurements (three are those of functionals that match molecular beams, one of them RPBE), the mean absolute error was 0.41 eV (46% of the mean size) in rev-vdW-DF2, 0.50 (55%) in r²SCAN+rVV10, 0.35 (39%) in optB88-vdW and 0.16 (18%) in RPBE. On average rev-vdW-DF2 put the 7 from the gas 0.56 eV (77%) too low, the 5 splittings on the surface 0.29 eV (31%) too low and the 3 recombinations 0.28 eV (22%) too high. In rev-vdW-DF2, 29 differences between them of over 0.2 eV (0.87 on average) were 58% off, and 86% had the right sign. So rev-vdW-DF2 missed our pass mark (0.2 eV and 25%, with differences under 50% off and 85% right in sign). RPBE met it. Trends between faces are barely tested. No measured case had a halogen, a precursor or a large ligand, or was on Mo or a silicide.", "In all 26 whole reactions that were checked against tabulated enthalpies (of metal halides, carbonyls and RuO₄), all four methods put the way from the gaseous precursor to the film too far uphill, by a mean 1.6 to 1.9 eV a molecule (47% to 57% of the mean size). Their spread doesn't show this error, and how it's shared among the steps is unknown.", "A random 162 steps were searched again on PET-MAD alone, about three times as hard and from another seed. In rev-vdW-DF2 its top was over 0.1 eV lower (about 14% of a typical barrier) in 24, and that much higher in 11. Only 10 of the lower ones were converged saddles that lead to the products, and those were at most 0.5 eV lower.", "As a test of the program alone, VASP made r²SCAN+rVV10 single points on the same structures for 1099 steps of smaller fragments without spin. Its barriers differed from our DFT code's by a mean 0.004 eV (0.6% of their mean size), and by at most 0.03."], "outcome": "On the lowest proposed path DFT couldn't converge this step's saddle, so the barrier is only an estimate, which may be too high or too low. The top is no stationary point: DFT relaxed it with its reacting coordinates held where PET-MAD's path was highest, and with springs on any other bond within the adsorbate that was about to part. ", "reaction_energy_eV": {"rev-vdW-DF2": -0.49, "r²SCAN+rVV10": -0.51, "optB88-vdW": -0.45, "RPBE": -0.35, "range": "0.16 eV, 36% of their mean size (0.06 eV without RPBE)", "signs": "agree"}, "in_rev-vdW-DF2": {"apart": {"Ru(cyclo[CH2CHCHCHCHCH])*": "Ru to 3 Ru; C to 1 Ru (×2); C to 3 Ru", "Ru*": "Ru to 3 Ru", "cyclo[CH2CHCHCHCHCH]*": "C to 1 Ru (×5)"}, "at_the_top": {"bonds_to_the_slab_Å": {"Ru1–Ru(s)": [2.33, 2.48, 2.57], "C4–Ru(s)": [2.27], "C6–Ru(s)": [2.21], "C8–Ru(s)": [2.51], "H9–Ru(s)": [1.93], "C11–Ru(s)": [2.18], "C13–Ru(s)": [2.27]}, "own_bonds_Å": {"Ru1–C2": 2.12, "C2–C4": 1.47, "C4–C6": 1.44, "C6–C8": 1.51, "C8–H9": 1.16, "C8–C11": 1.5, "C2–C13": 1.49, "C11–C13": 1.44}, "bader_charge_e": -0.39, "bader_charges_e": {"Ru1": 0.09, "C2": -0.14, "C4": -0.12, "C6": -0.14, "C8": -0.01, "C11": -0.12, "C13": -0.11}, "work_function_eV": {"clean": 5.3, "with_it": 4.08}, "d_band_centre_of_the_bonded_atoms_when_clean_eV": -1.46, "largest_move_of_a_slab_atom_Å": 0.17, "wavenumbers_cm-1": "13 97 122 143 188 195 259 289 307 381 421 462 517 566 775 781 793 814 820 873 896 918 945 993 1008 1047 1101 1113 1252 1258 1300 1327 1345 1384 1542 2262 2705 2833 2903 3010 3030 3039"}}, "run_times": ["a search for a fragment's poses with the learned potential PET-MAD (78 atoms): 232 s on 16 vCPUs (AMD EPYC).", "a search for a step's saddles with the learned potential PET-MAD (78 atoms): 1,496 s on 16 vCPUs (AMD EPYC).", "rev-vdW-DF2 search for a saddle and its ends in our DFT code, with the learned potential PET-MAD choosing the steps (78 atoms): 3,259 s on 16 vCPUs (AMD EPYC).", "rev-vdW-DF2 relaxation of a slab in our DFT code (64 atoms): 29 s on 16 vCPUs (AMD EPYC).", "rev-vdW-DF2 single point on a slab in our DFT code, with a search for lower electronic states, 3 runs (64 to 78 atoms): 18 to 319 s each on 16 vCPUs (AMD EPYC).", "r²SCAN+rVV10 single point on a slab in our DFT code, with a search for lower electronic states, 2 runs (64 to 78 atoms): 115 to 137 s each on 16 vCPUs (AMD EPYC).", "optB88-vdW single point on a slab in our DFT code, with a search for lower electronic states, 2 runs (64 to 78 atoms): 35 to 47 s each on 16 vCPUs (AMD EPYC).", "RPBE single point on a slab in our DFT code, with a search for lower electronic states, 2 runs (64 to 78 atoms): 31 to 43 s each on 16 vCPUs (AMD EPYC).", "searches for saddles and their ends with a learned potential, and not DFT (78 atoms): 21 s on one shared H100.", "rev-vdW-DF2 force constants of an adsorbate by finite differences in our DFT code, 3 runs (78 atoms): 355 to 402 s each on 16 vCPUs (AMD EPYC)."]}